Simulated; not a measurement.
{"formula": "K3BAs2", "space_group": "C2/c", "property": "electric field gradients and quadrupole couplings", "method": {"name": "r²SCAN+rVV10", "program": "dft", "known_error": "In our tests on 74 crystals, 83 quadrupole couplings of various elements lay typically 10% from the measured ones, and within 25% four times in five, though small ones can be far off."}, "notes": ["The gradients are for atoms at rest. Vzz is the tensor's principal value of largest size. A coupling is the size of eQVzz/h, for the isotope's tabulated quadrupole moment Q (Stone, IAEA, INDC(NDS)-0833, 2021). A site's number counts its element's sites in the structure's order.", "The remaining notes are on the crystal's structure and ground state.", "The gap in r²SCAN+rVV10 is typically 20 to 30% too narrow, by our tests."], "structure": {"cell": {"a": 9.483, "b": 8.987, "c": 9.194, "beta": 111.88}, "sites": [["K", "4e", 0, 0.1475, 0.25], ["K", "8f", 0.2025, 0.4467, 0.982], ["B", "4e", 0, 0.7838, 0.25], ["As", "8f", 0.1324, 0.2214, 0.6424]], "relaxed_in": "r²SCAN+rVV10", "starting_structure": "a calculated one from the Materials Project"}, "values": {"sites": {"K1": {"Vzz_1e21_V_per_m2": -1.28, "asymmetry": 0.59, "isotope": "39K", "quadrupole_coupling_size_MHz": 1.87, "highest_NQR_line_MHz": 0.986}, "K2": {"Vzz_1e21_V_per_m2": 1.41, "asymmetry": 0.2, "isotope": "39K", "quadrupole_coupling_size_MHz": 2.05, "highest_NQR_line_MHz": 1.03}, "B": {"Vzz_1e21_V_per_m2": -2.59, "asymmetry": 0.0, "isotope": "11B", "quadrupole_coupling_size_MHz": 2.54, "highest_NQR_line_MHz": 1.27}, "As": {"Vzz_1e21_V_per_m2": -2.78, "asymmetry": 0.09, "Vzz_axis": "at 23° to its shortest bond (to B)", "isotope": "75As", "quadrupole_coupling_size_MHz": 20.9, "highest_NQR_line_MHz": 10.5}}}, "ground_state": {"method": "r²SCAN+rVV10", "program": "dft", "energy_above_hull_meV_per_atom": 0, "magnetic_order": "none"}, "notes_on_the_results": {"notes": ["Among the atoms of As, Vzz lies along 2 different directions.", "By Löwdin's projections, As's p orbital along the axis of Vzz holds 1.26 electrons, and the two across it 1.44 each on average. These counts move charge from anions to cations, so they compare only between sites with like neighbours, and to about 0.03 electron. In our tests an imbalance of under 0.2 electron followed the gradient poorly."]}, "run_times": {"this_property": ["r²SCAN+rVV10 single point with electric field gradients (12 atoms, 128 k-points): 8 s on 16 vCPUs (AMD EPYC).", "r²SCAN+rVV10 single point (12 atoms, 128 k-points): 15 s on 16 vCPUs (AMD EPYC).", "Together these used 6.1 vCPU-minutes."]}}